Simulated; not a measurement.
{"formula": "SrPd3Si", "space_group": "Imma", "property": "optical response and colour of a metal", "method": {"name": "r²SCAN", "program": "dft", "known_error": "In our tests on 21 metals, its reflectance near 633 nm missed the measured one by 4 percentage points in the median, but by 19 to 28 in copper, TiN and AuAl₂, and in an earlier test by 38 in VN."}, "notes": ["The spectrum is that of independent particles, without local fields or spin–orbit coupling. The free electrons' damping isn't calculated, but taken as 0.1 eV. The transitions between bands are smeared by 0.1 eV, and their lifetimes, which would smooth peaks and dips, are left out.", "A reflectance is a flat surface's at normal incidence, and the colour is that of its mirror reflection in daylight. They and ε are means over polarisations. The film is free-standing and has that mean ε, and the sunlight is AM1.5G. The sphere is far smaller than the wavelength, and a value for a range is a mean over photon energy. The dip is the lowest clear local minimum from 390 to 750 nm, and its place is only rough.", "The lowest plasmon is taken as the first energy at which ε₁ rises through zero with an ε₂ under 2, or under 5 if that zero is sharp."], "caution": "The crystal's structure or ground state is in some doubt; see the notes after the results.", "values": {"unscreened_plasma_energy_of_free_electrons_eV": 3.91, "least_unscreened_plasma_energy_over_polarisations_eV": 3.48, "polarisation_of_plasmon_and_onset": "along b", "lowest_plasmon_eV": null, "interband_onset_eV": null, "reflectance_percent": {"450 nm": 53, "550 nm": 51, "633 nm": 51, "650 nm": 50}, "permittivity_at_633_nm": {"ε1": 2.7, "ε2": 19}, "dip_in_reflectance": {"wavelength_nm": 740, "reflectance_percent": 45}, "interband_ε2": {"0.5 eV": 31, "0.75 eV": 22, "1 eV": 22, "1.25 eV": 17, "1.5 eV": 13, "2 eV": 19, "3 eV": 10, "5 eV": 4.0}, "colour_CIELAB": {"L*": 77, "a*": 1, "b*": -1, "C*": 2}, "sunlight_absorbed_by_an_opaque_piece_percent": 46, "daylight_through_a_10_nm_film_percent": 27, "width_of_hyperbolic_range_eV": 0.0, "absorption_of_a_small_sphere_in_water_um2_per_um3": {"400 to 700 nm": 18, "700 to 1350 nm": 7.9}, "mean_interband_ε2_from_800_to_2500_nm": 20}, "structure": {"cell": {"a": 5.74, "b": 9.139, "c": 7.638}, "sites": [["Sr", "4e", 0, 0.25, 0.4504], ["Pd", "4e", 0, 0.25, 0.8994], ["Pd", "8g", 0.25, 0.5285, 0.25], ["Si", "4a", 0, 0, 0]], "relaxed_in": "r²SCAN", "starting_structure": "a calculated one from the Alexandria database"}, "ground_state": {"method": "r²SCAN", "program": "dft", "energy_above_hull_meV_per_atom": 60, "magnetic_order": "none"}, "notes_on_the_results": {"notes": ["The free electrons' plasma energy is 3.91 eV (3.5 along a, 4.2 along b and 4.1 along c). The plasmon is given for light polarised along b, where the crystal conducts best. That polarisation's ε₁ first rises through zero at 1.35 eV, but with an ε₂ of 13 that is too damped to count as a plasmon. That polarisation has no plasmon up to 24 eV.", "Up to 8 eV, the mean ε₂ of the transitions between bands has a local peak of 19 at 2.0 eV. For light polarised along b, the ε₂ of the transitions between bands is already over 1 at 0.3 eV, the lowest energy that is looked at, so no onset is given.", "The absorption of a small sphere of it in water has no strong, clear peak between 0.5 and 5 eV, but rises to 81 μm² per μm³ by 5 eV. The sphere's plasmon needs ε₁ near −3.5 and a small ε₂.", "From 0.83 eV to 1.67 eV, ε₁ is negative for one polarisation and positive for another, and that is the widest of several such stretches. But to count as hyperbolic it has to be larger in size than ε₂ in both, and no such range is 0.05 eV wide. Within that stretch it comes nearest at 1.53 eV, where ε is 5.7 + 15i along a, 3.6 + 12i along b and −4.7 + 13i along c.", "The remaining notes are on the crystal's structure and ground state.", "The crystal lies 60 meV per atom above another structure of this formula, one built by analogy with a form of SrPd₃P, in space group P4mm."]}, "run_times": {"this_property": ["r²SCAN single point with independent-particle optics (10 atoms, 360 k-points, 167 bands, k·p interpolation between the k-points): 4.9 min on 4 vCPUs (AMD EPYC)."]}}